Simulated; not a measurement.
{"series": "H in the O vacancy + H on a nearby anion → the vacancy + H₂, in a cell of charge +2, at the vacancy that O214 leaves in a stack of amorphous Al₂O₃ on amorphous InGa₃Zn₂O₈, and in stacks made from the same glass, by the channel's share of In among In and Ga", "what_changes": "the channel's share of In among In and Ga, and with it the glass's own bonds and built-in field, as it rearranged when its cations were replaced. So a change between members is partly an accident of this small cell, and needn't have the sign of the mean over a film", "about": "These values are gathered from the members' own records, and the series may have further members that aren't given here. A pair of members is compared in the methods that have both. The methods disagree on it if two put it in opposite orders, each by more than any stated margin, and it's otherwise too close to tell if one is within that margin. Signs are counted likewise. A percentage is null where the mean size is within the margin. Agreement between methods doesn't show that they're right.", "quantities": [{"quantity": "the barrier from the start, in eV", "methods_and_checks": ["Plane-wave PAW DFT, with waves that fade out about a cutoff of 510 eV and end at 561, the one k-point (¼, ¼, ¼) and 0.01 eV of Gaussian smearing. A learned potential proposed each route, and r²SCAN and HSE06 each relaxed its ends and its elastic band, unless a member's note says otherwise. The other hybrids are single points on HSE06's path, and the other functionals on r²SCAN's. Each member has its own lowest route, so the partner atoms can differ, as well as what the series changes. A route has a start and an end. Each is this route's own local minimum, with the reactants or the products side by side, and their lowest form can lie well under it. Against 10 measured activation energies of H₂'s reaction with dangling bonds and of the H's loss, with zero-point terms, HSE06 was 0.35 eV off on average (16% of their size). That missed our marks, but beat predicting no change between like cases. The others' mean misses were: HISS 0.36 eV (17%), r²SCAN 0.39 eV (18%). At the Si and Ge of a channel, its barriers counted from H₂ in the gas were on average 0.33 eV too low (21%), and its energies to free an H atom 0.48 eV too high (18%). Some of the measured barriers count from H₂ dissolved in the oxide, which could move that first error by 0.1 eV (6%) either way. Those are all in Si, SiGe, SiC or SiO₂, and no other material's, passivant's or step's energy was checked."], "members": [{"member": "25%: a vacancy of O, with amorphous InGa₃Zn₂O₈", "note": "In HSE06 and r²SCAN the end's H₂ is stretched, so it is bound to the site and not free. In HSE06 and r²SCAN the program warned that an end may lie above its minimum, which would make the barrier from it too low. In HSE06 the end lies under 0.03 eV below the top, and so is hardly a minimum. In HSE06 the path from the end has to climb at least 1.28 eV out of a well past the top, which is more than its barrier. So no rate is given that way. In HSE06 the path passes a well of at least 1.28 eV, so it is more than one step, and only one of its tops was climbed. In HSE06 the path dips at least 0.98 eV under its start on that side of the top, so the barrier from that dip is higher. In r²SCAN the program warned that the band's barrier is doubtful. In r²SCAN no point of the path is higher than its end, which stands for the top. In r²SCAN the path from the end has to climb at least 1.19 eV out of a well past the top, which is more than its barrier. So no rate is given that way. In r²SCAN the path passes a well of at least 1.19 eV, so it is more than one step, and only one of its tops was climbed. In r²SCAN the path dips at least 0.89 eV under its start on that side of the top, so the barrier from that dip is higher. In r²SCAN another route's start, with the reactants placed otherwise, lies 0.95 eV under this one's, so the barrier from there is that much higher.", "HSE06": 0.58, "HISS": 0.56, "r²SCAN": 0.53}, {"member": "50%: a vacancy of O, with amorphous InGaZnO₄", "HSE06": 1.62, "HISS": 1.66, "r²SCAN": 1.55}, {"member": "75%: a vacancy of O, with amorphous In₃GaZn₂O₈", "HSE06": 0.82, "HISS": 0.84, "r²SCAN": 0.78}], "agreement": {"margin": 0.05, "all methods": {"on_each_member's_sign": {"agree": 3, "disagree": 0}, "on_each_pair's_order": {"agree": 3, "disagree": 0}}, "HISS against HSE06": {"on_each_member's_sign": {"agree": 3, "disagree": 0}, "on_each_pair's_order": {"agree": 3, "disagree": 0}, "mean_difference": 0.0133, "mean_absolute_difference_as_percent_of_the_mean_size": 2.6, "mean_absolute_difference_in_changes_between_members_as_percent_of_their_mean_size": 5.8}, "r²SCAN against HSE06": {"on_each_member's_sign": {"agree": 3, "disagree": 0}, "on_each_pair's_order": {"agree": 3, "disagree": 0}, "mean_difference": -0.0533, "mean_absolute_difference_as_percent_of_the_mean_size": 5.3, "mean_absolute_difference_in_changes_between_members_as_percent_of_their_mean_size": 2.9}}}, {"quantity": "the reverse barrier, in eV", "methods_and_checks": ["Plane-wave PAW DFT, with waves that fade out about a cutoff of 510 eV and end at 561, the one k-point (¼, ¼, ¼) and 0.01 eV of Gaussian smearing. A learned potential proposed each route, and r²SCAN and HSE06 each relaxed its ends and its elastic band, unless a member's note says otherwise. The other hybrids are single points on HSE06's path, and the other functionals on r²SCAN's. Each member has its own lowest route, so the partner atoms can differ, as well as what the series changes. A route has a start and an end. Each is this route's own local minimum, with the reactants or the products side by side, and their lowest form can lie well under it. Against 10 measured activation energies of H₂'s reaction with dangling bonds and of the H's loss, with zero-point terms, HSE06 was 0.35 eV off on average (16% of their size). That missed our marks, but beat predicting no change between like cases. The others' mean misses were: HISS 0.36 eV (17%), r²SCAN 0.39 eV (18%). At the Si and Ge of a channel, its barriers counted from H₂ in the gas were on average 0.33 eV too low (21%), and its energies to free an H atom 0.48 eV too high (18%). Some of the measured barriers count from H₂ dissolved in the oxide, which could move that first error by 0.1 eV (6%) either way. Those are all in Si, SiGe, SiC or SiO₂, and no other material's, passivant's or step's energy was checked."], "members": [{"member": "25%: a vacancy of O, with amorphous InGa₃Zn₂O₈", "note": "In HSE06 and r²SCAN the end's H₂ is stretched, so it is bound to the site and not free. In HSE06 and r²SCAN the program warned that an end may lie above its minimum, which would make the barrier from it too low. In HSE06 the end lies under 0.03 eV below the top, and so is hardly a minimum. In HSE06 the path from the end has to climb at least 1.28 eV out of a well past the top, which is more than its barrier. So no rate is given that way. In HSE06 the path passes a well of at least 1.28 eV, so it is more than one step, and only one of its tops was climbed. In HSE06 the path dips at least 0.98 eV under its start on that side of the top, so the barrier from that dip is higher. In r²SCAN the program warned that the band's barrier is doubtful. In r²SCAN no point of the path is higher than its end, which stands for the top. In r²SCAN the path from the end has to climb at least 1.19 eV out of a well past the top, which is more than its barrier. So no rate is given that way. In r²SCAN the path passes a well of at least 1.19 eV, so it is more than one step, and only one of its tops was climbed. In r²SCAN the path dips at least 0.89 eV under its start on that side of the top, so the barrier from that dip is higher. In r²SCAN another route's start, with the reactants placed otherwise, lies 0.95 eV under this one's, so the barrier from there is that much higher.", "HSE06": 0.0, "HISS": 0.01, "r²SCAN": 0.0}, {"member": "50%: a vacancy of O, with amorphous InGaZnO₄", "r²SCAN": 0.08}, {"member": "75%: a vacancy of O, with amorphous In₃GaZn₂O₈", "HSE06": 0.31, "HISS": 0.39, "r²SCAN": 0.29}]}, {"quantity": "the reaction energy, in eV", "methods_and_checks": ["Plane-wave PAW DFT, with waves that fade out about a cutoff of 510 eV and end at 561, the one k-point (¼, ¼, ¼) and 0.01 eV of Gaussian smearing. A learned potential proposed each route, and r²SCAN and HSE06 each relaxed its ends and its elastic band, unless a member's note says otherwise. The other hybrids are single points on HSE06's path, and the other functionals on r²SCAN's. Each member has its own lowest route, so the partner atoms can differ, as well as what the series changes. A route has a start and an end. Each is this route's own local minimum, with the reactants or the products side by side, and their lowest form can lie well under it. Against 10 measured activation energies of H₂'s reaction with dangling bonds and of the H's loss, with zero-point terms, HSE06 was 0.35 eV off on average (16% of their size). That missed our marks, but beat predicting no change between like cases. The others' mean misses were: HISS 0.36 eV (17%), r²SCAN 0.39 eV (18%). At the Si and Ge of a channel, its barriers counted from H₂ in the gas were on average 0.33 eV too low (21%), and its energies to free an H atom 0.48 eV too high (18%). Some of the measured barriers count from H₂ dissolved in the oxide, which could move that first error by 0.1 eV (6%) either way. Those are all in Si, SiGe, SiC or SiO₂, and no other material's, passivant's or step's energy was checked."], "members": [{"member": "25%: a vacancy of O, with amorphous InGa₃Zn₂O₈", "note": "In HSE06 and r²SCAN the end's H₂ is stretched, so it is bound to the site and not free. In HSE06 and r²SCAN the program warned that an end may lie above its minimum, which would make the barrier from it too low. In HSE06 the end lies under 0.03 eV below the top, and so is hardly a minimum. In HSE06 the path from the end has to climb at least 1.28 eV out of a well past the top, which is more than its barrier. So no rate is given that way. In HSE06 the path passes a well of at least 1.28 eV, so it is more than one step, and only one of its tops was climbed. In HSE06 the path dips at least 0.98 eV under its start on that side of the top, so the barrier from that dip is higher. In r²SCAN the program warned that the band's barrier is doubtful. In r²SCAN no point of the path is higher than its end, which stands for the top. In r²SCAN the path from the end has to climb at least 1.19 eV out of a well past the top, which is more than its barrier. So no rate is given that way. In r²SCAN the path passes a well of at least 1.19 eV, so it is more than one step, and only one of its tops was climbed. In r²SCAN the path dips at least 0.89 eV under its start on that side of the top, so the barrier from that dip is higher. In r²SCAN another route's start, with the reactants placed otherwise, lies 0.95 eV under this one's, so the barrier from there is that much higher.", "HSE06": 0.58, "HISS": 0.55, "r²SCAN": 0.53}, {"member": "50%: a vacancy of O, with amorphous InGaZnO₄", "HSE06": 1.46, "HISS": 1.5, "r²SCAN": 1.47}, {"member": "75%: a vacancy of O, with amorphous In₃GaZn₂O₈", "HSE06": 0.51, "HISS": 0.45, "r²SCAN": 0.49}], "agreement": {"margin": 0.05, "all methods": {"on_each_member's_sign": {"agree": 3, "disagree": 0}, "on_each_pair's_order": {"agree": 2, "disagree": 0, "too_close_to_tell": 1}}, "HISS against HSE06": {"on_each_member's_sign": {"agree": 3, "disagree": 0}, "on_each_pair's_order": {"agree": 3, "disagree": 0}, "mean_difference": -0.0167, "mean_absolute_difference_as_percent_of_the_mean_size": 5.1, "mean_absolute_difference_in_changes_between_members_as_percent_of_their_mean_size": 10.5}, "r²SCAN against HSE06": {"on_each_member's_sign": {"agree": 3, "disagree": 0}, "on_each_pair's_order": {"agree": 2, "disagree": 0, "too_close_to_tell": 1}, "mean_difference": -0.02, "mean_absolute_difference_as_percent_of_the_mean_size": 3.1, "mean_absolute_difference_in_changes_between_members_as_percent_of_their_mean_size": 6.3}}}]}